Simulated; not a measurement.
{"formula": "Na3PS4", "space_group": "P-42_1c", "property": "large polarons", "method": {"name": "r²SCAN, by Fröhlich's model and Feynman's solution of it, from the band masses, the Born charges and the vibrations at Γ", "program": "dft", "known_error": "In our tests on six simple semiconductors and halides, the electrons' coupling lay within 20% of the value that follows from measurements in five (listed by Devreese, arXiv:cond-mat/0004497) and was half of it in CuCl (whose measured phonon we took from memory), and holes, edges of d or f bands and compounds of Pb, Bi or Po weren't tested."}, "notes": ["Masses are in electron masses, at the polar phonons' energy from each band edge, and α is the Fröhlich coupling. The model leaves out short-range forces, which can trap a carrier whatever its α.", "The remaining notes are on the crystal's structure and ground state.", "The gap in r²SCAN is typically 20 to 30% too narrow, by our tests."], "values": {"electron_frohlich_coupling": 2.91, "electron_polaron_binding_meV": 81, "electron_polaron_mass_m_e": 1.1, "hole_frohlich_coupling": 3.98, "hole_polaron_binding_meV": 112, "hole_polaron_mass_m_e": 3.2, "mean_longitudinal_polar_phonon_meV": 27}, "structure": {"cell": {"a": 6.925, "c": 7.114}, "sites": [["Na", "2a", 0, 0, 0], ["Na", "4d", 0, 0.5, 0.0844], ["P", "2b", 0, 0, 0.5], ["S", "8e", 0.151, 0.1914, 0.3349]], "relaxed_in": "r²SCAN", "starting_structure": "a measured one from the Crystallography Open Database"}, "ground_state": {"method": "r²SCAN", "program": "dft", "energy_above_hull_meV_per_atom": 0, "magnetic_order": "none"}, "notes_on_the_results": {"notes": ["ε∞ is 3.86 and ε₀ is 9.59, and 1/ε∞ − 1/ε₀, as a mean over directions, is 0.155. The longitudinal polar modes that screen most lie between 13 and 70 meV. One mean stands for them only roughly.", "Electrons, at Γ: the conductivity mass is 0.63, and α uses ⟨√m⟩² = 0.63. Summed over the polar modes, α is 2.91, and with a mean phonon of 27 meV the length √(ħ/2mω) is 15.1 Å. The polaron is bound by 80.6 meV, and its mass is 1.1.", "Holes, at Γ: the conductivity mass is 1.2, and α uses ⟨√m⟩² = 1.2, over 3 bands. Summed over the polar modes, α is 3.98, and with a mean phonon of 27 meV the length √(ħ/2mω) is 11.1 Å. The polaron is bound by 112 meV, and its mass is 3.2. The bands' mixing, which is left out, would make the polaron heavier.", "The remaining notes are on the crystal's structure and ground state.", "An estimate puts this formula's other structure higher. It rests on a stored DFT result in the DFT code's r²SCAN+rVV10, shifted by a fit to the scale of the DFT code's r²SCAN. Only the shift depends on a structure that a learned potential relaxed."]}, "run_times": {"this_property": ["r²SCAN DFPT Γ-point phonons, permittivity and Born charges with their ground state (16 atoms, 48 k-points, further k-points of its own for the field's response): 53 s on 16 vCPUs (Intel Xeon).", "r²SCAN single point with band energies (16 atoms, 36 k-points, bands at 49 k-points): 7 s on 16 vCPUs (AMD EPYC).", "Together these used 16 vCPU-minutes."]}}